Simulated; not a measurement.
{"formula": "NaMnO4", "space_group": "P2_1/c", "property": "relaxed structure and formation energy", "method": {"name": "r²SCAN", "program": "dft", "known_error": "On oxides and halides in our tests, it missed measured formation enthalpies by 0.07 eV per atom and volumes by 1% on average. Its competing phases and elements may have used any of our builds. Put on one zero, their energies agreed within 0.13 meV per atom in nine of ten, but about one magnetic run in fifty ended in another state."}, "notes": ["The hull is built from a list of measured and predicted phases of these elements, in the same method. Most of those were relaxed by a learned potential and then loosely by DFT, which in a few left the potential's cell as it was.", "In our tests the cohesive energies of 22 transition metals missed by 0.4 eV per atom on average, and a compound carries its elements' errors in proportion.", "A label such as O1 counts that element's sites, in the structure's order.", "The formation energy is relative to bcc Na, antiferromagnetic δ-Mn (lower in r²SCAN than its usual form) and O₂ molecules.", "The relaxed crystal is itself among the listed phases, one from the Materials Project.", "The gap in r²SCAN is typically 20 to 30% too narrow, by our tests."], "values": {"formation_energy_eV_per_atom": -1.484, "energy_above_hull_meV_per_atom": 62, "cohesive_energy_eV_per_atom": 4.1, "band_gap_eV": 2.15, "gap_is_direct": true, "least_direct_gap_eV": 2.15, "density_g_per_cm3": 2.81, "volume_Å3_per_atom": 13.96, "magnetic_order": "none", "dimensions_of_bonding": 3, "is_polar": false, "nearest_neighbours_Å": {"Mn–O": 1.59, "Na–O": 2.34}, "neighbours": {"Na": "7 O at 2.34 to 2.75 Å [NaO₇ pentagonal bipyramid]", "Mn": "4 O (2 at 1.59 and 2 at 1.60 Å) [MnO₄ tetrahedron]", "O1": "1 Mn at 1.60 Å and 2 Na at 2.35 and 2.45 Å", "O2": "1 Mn at 1.59 Å and 1 Na at 2.38 Å", "O3": "1 Mn at 1.59 Å and 2 Na at 2.45 and 2.75 Å", "O4": "1 Mn at 1.60 Å and 2 Na at 2.34 and 2.52 Å"}, "shortest_distances_of_other_pairs_Å": {"Na–Mn": 3.57, "Na–Na": 3.6}, "lowest_mixture_of_other_formulas": [{"formula": "Na2Mn3O7", "space_group": "P-1", "share_of_atoms": 0.5, "formation_energy_eV_per_atom": -2.065, "structure_is_from": "the Materials Project"}, {"formula": "Na2MnO4", "space_group": "Cmcm", "share_of_atoms": 0.292, "formation_energy_eV_per_atom": -1.739, "structure_is_by_analogy": true}, {"formula": "O2", "space_group": "C2/m", "share_of_atoms": 0.208, "formation_energy_eV_per_atom": -0.028, "structure_is_from": "the Materials Project"}], "energy_above_that_mixture_meV_per_atom": 62}, "structure": {"cell": {"a": 5.683, "b": 8.348, "c": 8.902, "beta": 127.5}, "sites": [["Na", "4e", 0.0961, 0.0357, 0.3437], ["Mn", "4e", 0.4035, 0.6874, 0.6588], ["O", "4e", 0.2107, 0.6517, 0.0914], ["O", "4e", 0.2411, 0.5613, 0.4909], ["O", "4e", 0.2764, 0.2246, 0.7843], ["O", "4e", 0.4373, 0.6159, 0.8379]], "relaxed_in": "r²SCAN", "before_relaxation": {"source": "a calculated one from the Materials Cloud three-dimensional crystals database, as copied in the data set Massive Atomic Diversity", "space_group": "P2_1/c", "cell": {"a": 5.702, "b": 8.407, "c": 8.959, "beta": 127.74}, "sites": [["Na", "4e", 0.0949, 0.0354, 0.3431], ["Mn", "4e", 0.4057, 0.6874, 0.6595], ["O", "4e", 0.2133, 0.652, 0.0922], ["O", "4e", 0.2415, 0.5623, 0.4909], ["O", "4e", 0.273, 0.224, 0.7828], ["O", "4e", 0.4399, 0.6154, 0.838]]}}, "notes_on_the_results": {"notes": ["DFT reaches this structure both by itself and after a learned potential has taken the relaxation's first steps. No distortion of lower symmetry was looked for, except any that an order of spins or orbitals brings, so the crystal may be unstable against one.", "Through its 7 O, Na shares edges with 2 Na, and corners with 2 Na and 7 Mn. Through its 4 O, Mn shares corners with 7 Na.", "Another structure of this formula, one from the Materials Project in space group Cmcm, lies 4 meV per atom above the crystal, which counts as a tie, and its volume is about 7% larger.", "No moments survive from a start with parallel spins.", "The band gap is direct, at the zone-boundary point k = (0.5, 0, 0). Here k is in the reciprocal axes of the conventional cell."]}, "run_times": {"relaxation_and_ground_state": ["The learned potential PET-OMat, first guess at the structure, which DFT may not use (24 atoms): 15 s on 4 vCPUs (AMD EPYC).", "r²SCAN single point, 3 runs (24 atoms): from 10 s (36 k-points, spin-polarised) to 11 s (120 k-points) on 16 vCPUs (AMD EPYC), summing to 32 s.", "r²SCAN relaxation, 2 runs (24 atoms): 7 s (24 k-points, 4 steps) and 12 s (36 k-points, 7 steps) on 16 vCPUs (AMD EPYC).", "r²SCAN single point with band energies, 2 runs (24 atoms, 36 k-points): 8 s (bands at 33 k-points) and 11 s (bands at 74 k-points) on 16 vCPUs (AMD EPYC).", "r²SCAN single point with band energies (24 atoms, 36 k-points, bands at 10 k-points): 18 s on 4 vCPUs (AMD EPYC).", "Together these used 21 vCPU-minutes."]}}